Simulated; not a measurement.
{"formula": "SrSc2S4", "space_group": "Pnma", "property": "point defect", "of": {"defect": "Sc on Sr's site"}, "method": {"name": "r²SCAN supercell at one k-point, searched from several starting structures in PBEsol, corrected for its size, and set against HSE06's band edges", "program": "VASP 6.6.1, with our DFT code for the band edges and the permittivity, and pydefect 0.10.1 for the correction", "known_error": "This sort of defect wasn't checked systematically, but donors' levels deeper than 0.1 eV were 0.4 eV from measured ones on average, and anion vacancies' 0.6 eV; formation energies were 0.5 eV off for Schottky and Frenkel pairs, nearly all in halides, and a like calculation of neutral oxygen vacancies was 0.8 eV off."}, "notes": ["Charges from +1 to −1 were calculated, in a supercell of 84 atoms whose images lie 11.4 Å apart. There, at one mean-value k-point, away from Γ, VASP relaxed twelve defect structures with PBEsol, and then, with r²SCAN, the best at each charge that the defect held. A relaxation stops, often at its first step in the second functional, once it is predicted to gain under 4 meV more in the first or 8 meV in the second, and that gain is counted. One that runs out of steps may have up to 50 meV left. The size correction (after Kumagai and Oba) uses a static permittivity of 15.1 to 18.8 by axis.", "Only the nearest neighbours are listed, so longer bonds may be left out.", "The remaining notes are on the crystal's structure and ground state.", "The gap in r²SCAN is typically 20 to 30% too narrow, by our tests."], "caution": "Some of these results are doubtful; see the notes after them.", "values": {"host_band_gap_eV": 2.33, "stable_charges": [1, 0], "further_charges_may_be_stable": true, "transition_levels": [{"charges": "+1/0", "above_valence_band_eV": 1.89, "below_conduction_band_eV": 0.45, "kind": "electron localised at the defect"}], "formation_energy_with_fermi_level_at_valence_band_top_eV": {"+1": -0.69, "0": 1.2, "-1": 4.14}, "formation_energy_with_fermi_level_in_mid_gap_eV": 0.48, "growth_for_these_energies": {"favours_the_defect": "most", "chemical_potentials_from_elements_at_0_K_eV": {"Sc": -2.12, "Sr": -2.78}, "in_equilibrium_with": ["solid Sc₃S₄ (structure by analogy)"]}, "opposite_growth": {"chemical_potentials_from_elements_at_0_K_eV": {"Sc": -5.63, "Sr": -4.93}, "in_equilibrium_with": ["elemental S", "solid SrS from the Materials Project"], "adds_to_formation_energy_eV": 1.37}, "unpaired_electrons": {"+1": 0, "0": 1}, "capture_of_a_carrier": {"charge_before": 0, "captures": "hole", "zero_phonon_line_eV": 1.89, "relaxation_energy_eV": 0.35, "mean_phonon_energy_meV": 34, "huang_rhys_factor": 10.3, "classical_barrier_to_nonradiative_capture_eV": 1.69, "emission_peak_if_radiative_eV": 1.54, "emission_width_at_300_K_eV": 0.34}}, "structure": {"cell": {"a": 11.692, "b": 3.793, "c": 13.707}, "sites": [["Sr", "4c", 0.2392, 0.25, 0.1661], ["Sc", "4c", 0.0598, 0.25, 0.3903], ["Sc", "4c", 0.0811, 0.25, 0.9014], ["S", "4c", 0.0863, 0.25, 0.5747], ["S", "4c", 0.2964, 0.25, 0.8398], ["S", "4c", 0.3777, 0.25, 0.5269], ["S", "4c", 0.4721, 0.25, 0.2844]], "relaxed_in": "r²SCAN", "starting_structure": "a measured one from the Crystallography Open Database"}, "ground_state": {"method": "r²SCAN", "program": "our DFT code", "energy_above_hull_meV_per_atom": 0, "magnetic_order": "none"}, "notes_on_the_results": {"notes": ["Aligned by the mean electrostatic potential, HSE06's valence-band top lies 0.34 eV below r²SCAN's, and its conduction-band bottom 0.26 eV above r²SCAN's, whose gap is 1.73 eV with the supercell's settings. Unless it is said below, a deep level stays put while those edges move, so its depth changes by that edge's shift.", "At the level (+1/0) the electron is localised on a single Sc (one with 8 S neighbours). Its energy is taken from the orbital that it fills, in the distorted cell with that orbital empty, since r²SCAN would spread it out, and moves with the conduction-band bottom from r²SCAN to HSE06. It isn't known whether the defect can turn negative, since no starting structure put a second electron into the first one's distortion.", "At a charge of +1, it has 8 S at 2.81 to 3.10 Å, where Sr had 8 S at 3.02 to 3.19 Å. At a charge of 0 the defect has the localised electron. 77% of its orbital is on one Sc. The Sc's 8 bonds to S, of 2.81 to 3.10 Å, change by between −0.08 and +0.17 Å.", "At a charge of −1 it or the atoms near it can rearrange, but the best such structure that was found misses being stable by 0.60 eV where it comes nearest: it has 5 S at 2.51 to 2.75 Å, where Sr had 8 S at 3.02 to 3.19 Å (of which 3 S are now 3.51 to 3.79 Å away), and lies 0.7 Å off the site.", "At a charge of 0 the defect can capture a hole from the valence-band top, which frees 1.89 eV. The atoms then move, by 1.8 amu^½ Å in mass-weighted distance, and give 0.35 eV to phonons, so the emission peaks at 1.54 eV. Of that relaxation, 0.15 eV is the correction for the cell's size, mostly for the ions' polarisation beyond it. The motion and its forces are only those within the cell. By the forces that set off that motion, the phonons' mean energy is 34 meV, and so the Huang–Rhys factor is 10. That makes the band 0.26 eV wide at half its height in the cold, and 0.34 eV at 300 K. The two states' parabolas cross 1.7 eV up, which is the classical barrier to capture without light. Any error in HSE06's gap passes into these energies. Stiff modes rule the phonons' mean energy, so the Huang–Rhys factor is a lower bound. In our tests in GaN, this method's emission peaks were 0.15 to 0.9 eV too low.", "Where Sc has a partly filled d or f shell, its levels are less sure, since r²SCAN misplaces such a shell. At a charge of −1 the extra electrons spread widely from each of the search's usual starting structures that settled in PBEsol, whose conduction band lies too low. So four distorted starting structures were relaxed again at a k-point where that band lies 0.40 eV higher. None gave a settled structure with those electrons localised in the gap. A DX centre isn't ruled out.", "With the Fermi level less than 0.69 eV above the valence-band top its energy is below zero, so it would form until it had pushed the Fermi level back."]}, "run_times": {"this_property": ["Our DFT code, r²SCAN single point (28 atoms, 20 k-points): 49 s on 4 vCPUs (Intel Xeon Platinum 8259CL).", "Our DFT code, HSE06 single point with band energies (28 atoms, 24 k-points, bands at 2 k-points): 4.1 min on 32 vCPUs (AMD EPYC).", "Our DFT code, r²SCAN single point with band energies (28 atoms, 48 k-points, bands at 4 k-points): 11 s on 16 vCPUs (AMD EPYC).", "Our DFT code, r²SCAN DFPT Γ-point phonons, permittivity and Born charges with their ground state (28 atoms, 24 k-points, further k-points of its own for the field's response): 2.6 min on 16 vCPUs (AMD EPYC).", "pydefect, finite-size charge corrections, 17 runs: 2 to 5 s each on 4 vCPUs (AMD EPYC), summing to 46 s.", "Its runs, timed or not, include those on the perfect crystal, and any on an element, but not those behind its hull of competing phases."]}}